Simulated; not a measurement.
{"formula": "CsCePdCl6", "space_group": "C2", "property": "magnetic ground state among collinear orders", "method": {"name": "r²SCAN+U (U = 1 eV on Ce)", "program": "dft", "known_error": "On oxides and halides of Ce and uranium we have tested it on only two measured magnets, which are too few to give its error."}, "notes": ["The moments are spins alone, and a site's is that within a sphere whose radius is about 0.4 of its atom's shortest bond.", "The electrons with a U may settle in several states, and this is the lowest that a search found in this cell. The moment on Ce is the spin alone, without the orbital moment, which opposes the spin and is usually larger.", "In our tests on UO₂, CeO₂ and CeF₃, the gap in r²SCAN+U was about 1 to 3 eV too narrow (against the measured gaps in Chen and Kaltsoyannis, J. Phys. Chem. C 126, 11426, 2022; Lukens et al., Chemical Science, 2023; and Itoh et al., Journal of Luminescence, 2009)."], "caution": "Some of these results are doubtful; see the notes after them.", "values": {"magnetic_order": "antiferromagnetic", "kind_of_order_is_decided_in_this_method": true, "net_moment_μB_per_formula_unit": 0.0, "site_moments_μB": {"Ce": [0.98, -0.98]}, "list_of_orders": [{"order": "the ground state's order (spins opposed in half of the Ce–Ce pairs at 6.32 Å and all at 8.39 Å)", "energy_meV_per_magnetic_atom": -93}, {"order": "spins opposed in half of the Ce–Ce pairs at 6.32 Å and none at 8.39 Å", "energy_meV_per_magnetic_atom": -3.9}, {"order": "parallel spins", "energy_meV_per_magnetic_atom": 0}, {"order": "spins opposed in all of the Ce–Ce pairs at 6.32 Å and none at 8.39 Å", "energy_meV_per_magnetic_atom": 136}]}, "structure": {"cell": {"a": 7.118, "b": 10.46, "c": 8.386, "beta": 100.15}, "sites": [["Cs", "2a", 0, 0, 0], ["Ce", "2b", 0, 0.6353, 0.5], ["Pd", "2b", 0, 0.2539, 0.5], ["Cl", "4c", 0.1674, 0.4101, 0.6615], ["Cl", "4c", 0.1865, 0.7477, 0.7693], ["Cl", "4c", 0.1786, 0.0984, 0.655]], "relaxed_in": "r²SCAN+U (U = 1 eV on Ce)", "starting_structure": "a calculated one from the Alexandria database"}, "ground_state": {"method": "r²SCAN+U", "program": "dft", "energy_above_hull_meV_per_atom": 59}, "notes_on_the_results": {"notes": ["By their coarse meshes of k-points, the list's energies can be several meV off.", "Spins are opposed in half of the Ce–Ce pairs at 6.33 Å and in all at 7.12 Å. The spins form alternating (1 1 −1) layers, 5.1 Å apart. With its spins parallel, the net moment is 1.00 μB per formula unit, which counts the spin outside the spheres too.", "This is the lowest state found from seven collinear starts. The list's distances and energies, per Ce, are from rougher runs with fewer k-points, on the structure relaxed from parallel spins. With the two compared states relaxed and with the full k-points, this state lies 2.3 meV per Ce below parallel spins. The list leaves out further states, from +140 up.", "The list's differences are far larger than the final runs', so its states probably have other fillings of the orbitals, and those differences aren't couplings of the spins."]}}